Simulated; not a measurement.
{"formula": "C11H11NOS2", "space_group": "P-1", "property": "band gap", "method": {"name": "HSE06, without phonons or spin–orbit coupling, but for the values that name the coupling", "program": "dft", "known_error": ""}, "notes": ["Coordinates of k are in the reciprocal axes of the conventional cell."], "structure": {"cell": {"a": 6.18, "b": 8.061, "c": 11.102, "alpha": 78.62, "beta": 79.63, "gamma": 76.27}, "sites": [["C", "2i", 0.0003, 0.4729, 0.3248], ["C", "2i", 0.0274, 0.3676, 0.77], ["C", "2i", 0.1495, 0.7385, 0.8576], ["C", "2i", 0.161, 0.6971, 0.5042], ["C", "2i", 0.1856, 0.3429, 0.3431], ["C", "2i", 0.2182, 0.0918, 0.0976], ["C", "2i", 0.215, 0.8665, 0.7633], ["C", "2i", 0.3031, 0.5838, 0.8865], ["C", "2i", 0.4119, 0.3174, 0.2746], ["C", "2i", 0.4314, 0.8372, 0.6987], ["C", "2i", 0.4828, 0.444, 0.1789], ["H", "2i", -0.0263, 0.3975, 0.8637], ["H", "2i", 0.0719, 0.7205, 0.2448], ["H", "2i", 0.0993, 0.9872, 0.7379], ["H", "2i", 0.1673, -0.0133, 0.0676], ["H", "2i", 0.2038, 0.3014, 0.7639], ["H", "2i", 0.2407, 0.056, 0.1954], ["H", "2i", 0.2501, 0.4843, 0.9591], ["H", "2i", 0.3366, 0.4655, 0.5912], ["H", "2i", 0.3757, 0.1153, 0.0426], ["H", "2i", 0.3716, 0.5671, 0.1556], ["H", "2i", 0.4785, 0.9392, 0.6262], ["O", "2i", 0.0586, 0.2499, 0.0753], ["N", "2i", 0.1847, 0.5534, 0.5901], ["S", "2i", 0.1132, 0.1893, 0.4704], ["S", "2i", 0.361, 0.7585, 0.3923]], "relaxed_in": "r²SCAN+rVV10", "starting_structure": "a measured one from the Crystallography Open Database"}, "values": {"band_gap_eV": 3.03, "gap_type": "direct", "valence_top_at": "zone-boundary point k = (0.5, 0, 0)", "conduction_bottom_at": "zone-boundary point k = (0.5, 0, 0)", "least_direct_gap_eV": 3.03, "band_gap_with_spin_orbit_eV": 3.03}, "ground_state": {"method": "r²SCAN+rVV10", "program": "dft", "energy_above_hull_meV_per_atom": 180, "band_gap_eV": 2.38, "magnetic_order": "none"}, "notes_on_the_results": {"notes": ["Spin–orbit coupling doesn't change the gap in r²SCAN on this structure, and so is taken not to change HSE06's.", "The remaining notes are on the crystal's structure and ground state.", "Its volume ends 7% smaller than in the measured structure from which it began. The calculation leaves out thermal and zero-point expansion."]}, "run_times": {"this_property": ["HSE06 single point with band energies (52 atoms, 18 k-points, bands at 8 k-points): 27 s on 32 vCPUs (AMD EPYC).", "r²SCAN single point, 2 runs (52 atoms): 5 s (18 k-points) and 11 s (90 k-points) on 16 vCPUs (AMD EPYC).", "r²SCAN single point with band energies, 3 runs (52 atoms, 18 k-points): from 10 s (bands at 45 k-points) to 15 s (bands at 80 k-points) on 16 vCPUs (AMD EPYC), summing to 39 s.", "r²SCAN+SOC single point with band energies (52 atoms, 18 k-points, with a search for the band edges over many further k-points): 19 s on 16 vCPUs (AMD EPYC).", "Together these used 34 vCPU-minutes.", "Of these, the runs added for a study of the band edges with spin–orbit coupling (methods run: r²SCAN, r²SCAN+SOC) used 20 vCPU-minutes.", "A calculation may also rest on runs that weren't added for it."]}}